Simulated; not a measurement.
{"fragment": "cyclo[CCCHCH2CHCCHCH]", "formula": "C8H6", "face": "Pt(111)", "about": "Part of a network of reactions for the thermal atomic layer deposition of Pt on itself. The slab was cut from the crystal at rev-vdW-DF2's lattice (a = 3.954 Å), and is 6.8 Å thick, with its lowest 50% of atoms held. In rev-vdW-DF2's tests of this slab with Cl, CO and an adatom, a finer k-mesh than the energies' moved an energy of adsorption by up to 0.02 eV (1.5%), a wider cell (where the site was the same) by 0.03 eV (1.7%), and more held layers by 0.04 eV (2.7%), where the percentages are of those energies' mean size.", "method": "Plane-wave PAW DFT. rev-vdW-DF2 made the structures and vibrations, from starts that learned potentials proposed, and r²SCAN+rVV10, optB88-vdW and RPBE are single points on those structures. optB88-vdW is close kin to rev-vdW-DF2, so their agreement shows little, and RPBE has no dispersion, so it binds large fragments too weakly. A star marks what is adsorbed. Each fragment is alone in its cell on a clean face, where a film that grows is crowded and rough. Energies are electronic, with no zero-point energy unless they say so. The slab is Pt76, with its lowest 38 atoms held, in a cell of 1.29 nm² by 22.5 Å, with a dipole correction. Its k-mesh is 2×2 shifted for structures and 3×3 shifted for energies, which are extrapolated from a Gaussian smearing of 0.2 eV. Each energy had a search for lower electronic states. rev-vdW-DF2's also tested for a magnet, and the other methods have spin only where it found one. Free molecules and solids were relaxed in rev-vdW-DF2 too, in cells and meshes of their own, and each method has one cutoff for them and the slab. Atoms count as bonded within 1.22 times the sum of their covalent radii plus 0.1 Å, and hollows of different stacking aren't told apart. Wavenumbers are with the slab held still, so by the reduced mass the stretch of a bond to one of its atoms is too low, by up to about half where that atom is much the lighter.", "search": "The learned potential PET-MAD relaxed 112 starts, which were made by docking it at random sites. It then tried 96 changes to the lowest. Another learned potential relaxed 144 more starts. DFT relaxed 2 of the proposed structures.", "known_errors": ["Against 9 binding energies of H, O and small molecules on Ru, Rh and Ir, derived from measurements, the mean absolute error was 0.33 eV (29% of the mean size) in rev-vdW-DF2, 0.49 (43%) in r²SCAN+rVV10, 0.33 (29%) in optB88-vdW and 0.29 (25%) in RPBE. In rev-vdW-DF2, all of them were too strong. RPBE's error is mostly that of NH₃ and two alkanes, which it binds too weakly or not at all. In rev-vdW-DF2, 7 differences between them of over 0.2 eV (0.61 on average) were 25% off, and 100% had the right sign. So rev-vdW-DF2 missed our pass mark (0.2 eV and 25%, with differences under 50% off and 85% right in sign). Trends between faces are barely tested. No measured case had a halogen, a precursor or a large ligand, or was on Mo or a compound.", "A random 75 early fragments were searched again, about three times as hard and from another seed. In rev-vdW-DF2 that found a state over 0.1 eV lower (3% of a mean formation energy) in 6 of them, by at most 0.8 eV. The larger ones among them had had about 50 to 65 starts on PET-MAD, where later ones have 112."], "first_starts_that_became_something_else_on_PET-MAD": {"[C]1[CH][CH][C]2[CH][CH2][CH][C]12*": 4, "cyclo[C(C)CHCH2CHCCHCH]*": 1, "cyclo[CCCCHCCHCH2CH]* + H*": 1, "cyclo[CCCHCCCHCH2CH]* + H*": 1, "others": 3}, "formation_energy_eV": {"reaction": "8 CH4(g) → cyclo[CCCHCH2CHCCHCH]* + 13 H2(g)", "rev-vdW-DF2": 8.42, "r²SCAN+rVV10": 9.13, "optB88-vdW": 8.69, "RPBE": 11.55, "range": "3.13 eV, 33% of their mean size (0.71 eV without RPBE)", "signs": "agree"}, "in_rev-vdW-DF2": {"bonded": "C to 2 Pt (×3); C to 1 Pt (×4)", "bonds_to_the_slab_Å": {"C1–Pt(s)": [2.0, 2.23], "C2–Pt(s)": [2.02, 2.24], "C3–Pt(s)": [2.16], "C8–Pt(s)": [2.12], "C10–Pt(s)": [1.99, 2.11], "C11–Pt(s)": [2.28], "C13–Pt(s)": [2.25]}, "own_bonds_Å": {"C1–C2": 1.41, "C2–C3": 1.48, "C3–C5": 1.53, "C5–C8": 1.53, "C8–C10": 1.49, "C10–C11": 1.48, "C1–C13": 1.48, "C11–C13": 1.42}, "bader_charge_e": -0.11, "bader_charges_e": {"C1": -0.13, "C2": -0.14, "C3": -0.01, "C5": 0.05, "C8": -0.02, "C10": -0.13, "C11": -0.03, "C13": -0.02}, "work_function_eV": {"clean": 5.95, "with_it": 4.73}, "d_band_centre_of_the_bonded_atoms_when_clean_eV": -2.18, "largest_move_of_a_slab_atom_Å": 0.34, "wavenumbers_cm-1": "201 226 232 267 304 357 367 389 406 439 467 508 576 668 697 765 781 800 835 869 888 899 932 951 1003 1041 1088 1129 1165 1192 1270 1286 1313 1332 1369 1397 2840 2949 2981 2989 3052 3079", "poses_and_their_eV_above_it_on_the_structures_mesh": [["C to 2 Pt (×3); C to 1 Pt (×4)", 0.0], ["C to 2 Pt (×3); C to 1 Pt (×2)", 0.04]], "structure_Å": "C1 0.00 0.00 1.46; C2 -0.06 1.41 1.48; C3 0.67 2.56 2.07; H4 0.00 3.23 2.63; C5 1.99 2.33 2.80; H6 1.78 1.75 3.73; H7 2.36 3.32 3.13; C8 3.12 1.63 2.04; H9 4.06 1.64 2.61; C10 2.78 0.29 1.49; C11 2.20 -0.90 2.15; H12 2.82 -1.48 2.84; C13 0.79 -1.04 2.15; H14 0.28 -1.74 2.82; Pt(s) 1.43 0.77 -0.06; Pt(s) -1.10 -0.90 0.05; Pt(s) -1.39 1.96 0.05; Pt(s) 0.92 3.58 0.19; Pt(s) 3.58 2.52 0.17; Pt(s) 3.98 -0.35 0.02; Pt(s) 1.56 -2.09 0.31"}, "run_times": ["a search for a fragment's poses with the learned potential PET-MAD (90 atoms): 940 s on 16 vCPUs (Intel Xeon).", "relaxations with a learned potential, and not DFT (90 atoms): 15 s on one shared H100.", "rev-vdW-DF2 relaxation of a slab, 3 runs (76 to 90 atoms): 85 to 135 s each on 16 vCPUs (AMD EPYC, Intel Xeon).", "rev-vdW-DF2 single point on a slab, with a search for lower electronic states, 4 runs (76 to 90 atoms): 46 to 1,121 s each on 16 vCPUs (AMD EPYC, Intel Xeon).", "r²SCAN+rVV10 single point on a slab, with a search for lower electronic states, 2 runs (76 to 90 atoms): 190 to 208 s each on 16 vCPUs (AMD EPYC).", "optB88-vdW single point on a slab, with a search for lower electronic states, 2 runs (76 to 90 atoms): 68 to 71 s each on 16 vCPUs (AMD EPYC).", "RPBE single point on a slab, with a search for lower electronic states, 2 runs (76 to 90 atoms): 69 to 78 s each on 16 vCPUs (AMD EPYC).", "rev-vdW-DF2 force constants of an adsorbate by finite differences in the DFT code, 3 runs (90 atoms): 618 to 1,261 s each on 16 vCPUs (AMD EPYC, Intel Xeon)."]}